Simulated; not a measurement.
{"formula": "La2CuGe3", "space_group": "Pmm2", "property": "magnetic moments under pressure", "method": {"name": "r²SCAN, from cells of slightly less and more volume with the shape and atoms relaxed, at 0 K", "program": "dft", "known_error": "In our tests of r²SCAN on three strongly magnetic metals, the net moment's fall with pressure was within 12% of the measured one in two of them, but three times too small in YFe₂, and in 29 crystals whose d ln m/d ln V was 1 or more, another meta-GGA found no magnetic order in half, and typically differed by a factor of two in the rest."}, "caution": "The crystal's structure or ground state is in some doubt; see the notes after the results.", "structure": {"cell": {"a": 4.274, "b": 4.405, "c": 7.23}, "sites": [["La", "1a", 0, 0, 0], ["La", "1c", 0.5, 0, 0.4924], ["Cu", "1b", 0, 0.5, 0.6711], ["Ge", "1b", 0, 0.5, 0.3427], ["Ge", "1d", 0.5, 0.5, 0.1589], ["Ge", "1d", 0.5, 0.5, 0.814]], "relaxed_in": "r²SCAN", "starting_structure": "a calculated one from the Alexandria database"}, "values": {"log_moment_slope_with_log_volume": -0.53, "hydrostatic_bulk_modulus_GPa": 79.0}, "ground_state": {"method": "r²SCAN", "program": "dft", "energy_above_hull_meV_per_atom": 35, "magnetic_order": "ferromagnetic", "kind_of_order_is_decided_in_this_method": false}, "notes_on_the_results": {"notes": ["With 2% less and more volume (steps of 0.02 in ln V), and the shape and atoms relaxed, in the same magnetic order, the pressure changes by +1.65 and −1.51 GPa, which is a bulk modulus of 79.0 GPa. Each 1% of volume changes a by 0.33%, b by 0.42% and c by 0.24%.", "The integral of the spin density's size, which is 0.08 μB per atom, changes by +0.86% when squeezed and by −1.26% when stretched, so d ln m/d ln V is −0.53. The net moment changes by +0.005 and −0.008 μB per formula unit.", "The remaining notes are on the crystal's structure and ground state.", "The crystal lies 35 meV per atom above another structure of this formula, one from Alexandria in space group Fmmm.", "The magnetic order is undecided, since a rougher run with opposed spins, which are slight within the atomic spheres, ended near or below parallel spins and wasn't followed up. DFT often gives a metal weak moments that the real one lacks, so this one's may not be real."]}, "run_times": {"this_property": ["r²SCAN relaxation in a fixed cell, 8 runs (6 atoms, 640 k-points, spin-polarised): from 44 s (2 steps) to 1.7 min (4 steps) on 16 vCPUs (Intel Xeon), summing to 8.7 min."]}}